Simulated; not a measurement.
{"formula": "BaZrO3", "space_group": "Pm-3m", "property": "the elastic constants, and the bulk, shear and Young's moduli", "method": {"name": "small strains, starting from the crystal as relaxed in r²SCAN+D3", "program": "our DFT code", "run_in": "r²SCAN+D3", "as_run": ["Our DFT code strained the relaxed crystal, in r²SCAN+D3."], "in_general": "The cell is strained slightly along each independent direction, its atoms are relaxed, and the elastic constants are read from the stresses, in the ground state's own method and magnetic order. The moduli are Hill's means for a dense polycrystal at 0 K. They say how a perfect crystal gives at first, and nothing of when it yields or breaks. Our DFT code, VASP or ABINIT gives the forces and stresses, and our own scripts fit the constants to them. Outside our DFT code they also relax the atoms, and they correct VASP's stress for its cutoff."}, "notes": ["Our DFT code strained the relaxed crystal, in r²SCAN+D3."], "values": {"bulk_modulus_in_GPa": 167, "shear_modulus_in_GPa": 103, "Young's_modulus_in_GPa": 255}, "structure": {"cell": {"a": 4.194}, "sites": [["Ba", "1a", 0, 0, 0], ["Zr", "1b", 0.5, 0.5, 0.5], ["O", "3c", 0, 0.5, 0.5]], "relaxed_in": "r²SCAN+D3", "starting_structure": "a measured one from the Crystallography Open Database"}, "notes_on_the_results": {"notes": ["Elastic constants in GPa (atoms relaxed under strains of about 1%): C₁₁ = 328, C₁₂ = 86.0, C₄₄ = 91.9.", "A polycrystal, by Hill's mean: bulk modulus 167 GPa, shear modulus 103 GPa, Young's modulus 255 GPa, Poisson's ratio 0.24."]}, "run_times": {"this_calculation": ["Our DFT code, r²SCAN+D3 relaxation in a fixed cell for the elastic constants, 2 runs (5 atoms, 256 k-points, 1 step): 5 to 16 s each on 4 vCPUs (Intel Xeon)."]}}